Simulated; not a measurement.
{"formula": "Sr4PI5", "space_group": "C2/m", "property": "electric field gradients and quadrupole couplings", "method": {"name": "r²SCAN+rVV10", "program": "dft", "known_error": "In our tests on 74 crystals, 83 quadrupole couplings of various elements lay typically 10% from the measured ones, and within 25% four times in five, though small ones can be far off."}, "notes": ["The gradients are for atoms at rest. Vzz is the tensor's principal value of largest size. A coupling is the size of eQVzz/h, for the isotope's tabulated quadrupole moment Q (Stone, IAEA, INDC(NDS)-0833, 2021). A site's number counts its element's sites in the structure's order.", "Spin–orbit coupling is left out, which can move the gradients at and beside I. In our tests it moved some heavy elements' by next to nothing, and Bi's in Bi₂Se₃ by over half.", "The remaining notes are on the crystal's structure and ground state.", "The gap of a halide in r²SCAN+rVV10 is typically 25 to 35% too narrow, by our tests."], "structure": {"cell": {"a": 20.077, "b": 4.588, "c": 9.047, "beta": 104.68}, "sites": [["Sr", "4i", 0.1554, 0, 0.0903], ["Sr", "4i", 0.4977, 0, 0.7731], ["P", "2a", 0, 0, 0], ["I", "2c", 0, 0, 0.5], ["I", "4i", 0.3304, 0, 0.1668], ["I", "4i", 0.3293, 0, 0.6502]], "relaxed_in": "r²SCAN+rVV10", "starting_structure": "a calculated one from the Open Quantum Materials Database"}, "values": {"sites": {"Sr1": {"Vzz_1e21_V_per_m2": -2.29, "asymmetry": 0.13, "isotope": "87Sr", "quadrupole_coupling_size_MHz": 16.9, "highest_NQR_line_MHz": 2.81}, "Sr2": {"Vzz_1e21_V_per_m2": 3.32, "asymmetry": 0.68, "isotope": "87Sr", "quadrupole_coupling_size_MHz": 24.5, "highest_NQR_line_MHz": 3.93}, "P": {"Vzz_1e21_V_per_m2": -0.38, "asymmetry": 0.27}, "I1": {"Vzz_1e21_V_per_m2": -16.1, "asymmetry": 0.11, "Vzz_axis": "at 89° to its shortest bond (to Sr)", "isotope": "127I", "quadrupole_coupling_size_MHz": 268, "highest_NQR_line_MHz": 80.2}, "I2": {"Vzz_1e21_V_per_m2": 7.31, "asymmetry": 0.03, "Vzz_axis": "along a (towards a neighbouring Sr)", "isotope": "127I", "quadrupole_coupling_size_MHz": 122, "highest_NQR_line_MHz": 36.5}, "I3": {"Vzz_1e21_V_per_m2": 2.75, "asymmetry": 0.01, "Vzz_axis": "at 48° to its shortest bond (to Sr)", "isotope": "127I", "quadrupole_coupling_size_MHz": 45.8, "highest_NQR_line_MHz": 13.7}}}, "ground_state": {"method": "r²SCAN+rVV10", "program": "dft", "energy_above_hull_meV_per_atom": 13, "magnetic_order": "none"}, "notes_on_the_results": {"notes": ["By Löwdin's projections, I1's p orbital along the axis of Vzz holds 1.86 electrons, and the two across it 1.75 each on average; I2's p orbital along the axis of Vzz holds 1.75 electrons, and the two across it 1.79 each on average; I3's p orbital along the axis of Vzz holds 1.77 electrons, and the two across it 1.78 each on average. These counts move charge from anions to cations, so they compare only between sites with like neighbours, and to about 0.03 electron. In our tests an imbalance of under 0.2 electron followed the gradient poorly."]}, "run_times": {"this_property": ["r²SCAN+rVV10 single point with electric field gradients (10 atoms, 96 k-points): 22 s on 16 vCPUs (Intel Xeon).", "r²SCAN+rVV10 single point (10 atoms, 96 k-points): 20 s on 16 vCPUs (Intel Xeon).", "Together these used 11 vCPU-minutes."]}}